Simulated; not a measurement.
{"formula": "Ta2Ir2Au", "space_group": "P4/mbm", "property": "Mössbauer parameters", "of": {"nucleus": "193Ir"}, "method": {"name": "r²SCAN", "program": "dft", "known_error": "These runs use's own PAW data, which differ from the ground state's."}, "notes": ["Spin–orbit coupling is left out, which can move the gradients at and beside Ta, Ir and Au. In our tests it moved some heavy elements' by next to nothing, and Bi's in Bi₂Se₃ by over half."], "structure": {"cell": {"a": 7.604, "c": 2.921}, "sites": [["Ta", "4g", 0.1627, 0.6627, 0], ["Ir", "4h", 0.3672, 0.8672, 0.5], ["Au", "2b", 0, 0, 0.5]], "relaxed_in": "r²SCAN", "starting_structure": "a calculated one from the Alexandria database"}, "values": {"sites": {"Ir": {"isomer_shift_mm_per_s": 1.58, "quadrupole_splitting_mm_per_s": -0.92, "Vzz_1e21_V_per_m2": -5.99, "asymmetry": 0.07, "Vzz_axis": "at right angles to c (towards a neighbouring Ir)"}}}, "ground_state": {"method": "r²SCAN", "program": "dft", "energy_above_hull_meV_per_atom": 55, "magnetic_order": "none"}, "notes_on_the_results": {"notes": ["The parameters are for atoms at rest. Velocities are for the γ ray of 73 keV. The splitting has the sign of eQVzz, for the ground level's tabulated quadrupole moment Q of +751 mb (Stone, IAEA, INDC(NDS)-0833, 2021).", "By Löwdin's projections in the DFT code, Ir's d orbitals hold 7.92 electrons, and dxy + dx²−y² − (dxz + dyz)/2 − dz² is +0.02, with z along the axis of Vzz. These counts move charge from anions to cations, so they compare only between sites with like neighbours, and to about 0.03 electron. A positive imbalance makes Vzz more positive, but uneven p orbitals, which aren't counted, often outweigh it.", "The isomer shift is against Ir metal, from the density at the nucleus by a straight line that is fitted to the measured shifts of 7 sites. So few sites make the known error itself unsure, and five of them are complex ions, which we calculated in salts of our own choice."]}, "run_times": {"this_property": ["r²SCAN single point with electric field gradients (10 atoms, 2,304 k-points): 3.2 min on 4 vCPUs (Intel Xeon).", "r²SCAN single point with electric field gradients on a coarser k-mesh as a check (10 atoms, 1,078 k-points): 67 s on 4 vCPUs (Intel Xeon).", "r²SCAN single point (10 atoms, 550 k-points): 41 s on 4 vCPUs (Intel Xeon).", "Together these used 20 vCPU-minutes."]}}